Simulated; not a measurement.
{"formula": "Mn7GeN2", "space_group": "P4/mmm", "property": "relaxed structure and formation energy", "method": {"name": "r²SCAN", "program": "dft", "known_error": "On magnetic metals in our tests, it missed measured formation enthalpies by 0.08 eV per atom and volumes by 2% on average. Its competing phases and elements may have used any of our builds. Put on one zero, their energies agreed within 0.13 meV per atom in nine of ten, but about one magnetic run in fifty ended in another state."}, "notes": ["A learned potential took the relaxation's first steps, and DFT finished it. No distortion of lower symmetry was looked for, except any that an order of spins or orbitals brings, so the crystal may be unstable against one.", "The hull is built from a list of measured and predicted phases of these elements, in the same method. Most of those were relaxed by a learned potential and then loosely by DFT, which in a few left the potential's cell as it was.", "In our tests the cohesive energies of 22 transition metals missed by 0.4 eV per atom on average, and a compound carries its elements' errors in proportion.", "The states at the Fermi level are averaged over about 0.1 eV.", "A label such as Mn1 counts that element's sites, in the structure's order.", "Our list of phases has no other structure of this formula, so none was compared.", "r²SCAN can give a metal moments that are too large, or that the real one lacks, and can choose the wrong order.", "r²SCAN's large moments on Mn made several metals' volumes over 5% too large in our tests."], "values": {"formation_energy_eV_per_atom": -0.338, "energy_above_hull_meV_per_atom": 20, "cohesive_energy_eV_per_atom": 3.94, "band_gap_eV": 0.0, "states_at_fermi_level_per_eV_per_atom": 0.5, "unenhanced_sommerfeld_coefficient_mJ_per_K2_per_mol_of_atoms": 1.17, "density_g_per_cm3": 6.37, "volume_Å3_per_atom": 12.65, "magnetic_order": "ferrimagnetic", "kind_of_order_is_decided_in_this_method": true, "net_moment_μB_per_formula_unit": 2.61, "dimensions_of_bonding": 3, "is_polar": false, "nearest_neighbours_Å": {"Mn–N": 1.96, "Mn–Mn": 2.79, "Mn–Ge": 2.82}, "neighbours": {"Mn1": "2 N at 1.96 Å (180° apart) and 12 Mn (8 at 2.79 and 4 at 2.82 Å)", "Mn2": "2 N at 2.01 Å (180° apart), 4 Ge at 2.82 Å and 8 Mn at 2.84 Å", "Mn3": "12 Mn (8 at 2.79 and 4 at 2.82 Å) [cuboctahedron]", "Mn4": "2 N at 1.99 Å (179° apart), 10 Mn (4 at 2.79, 4 at 2.82 and 2 at 2.84 Å) and 2 Ge at 2.84 Å", "Ge": "12 Mn (4 at 2.82 and 8 at 2.84 Å) [cuboctahedron]", "N": "6 Mn (1 at 1.96, 4 at 1.99 and 1 at 2.01 Å) [NMn₆ octahedron]"}, "shortest_distances_of_other_pairs_Å": {"Ge–Ge": 3.99}, "lowest_mixture_of_other_formulas": [{"formula": "Mn4Ge", "space_group": "I4/m", "share_of_atoms": 0.5, "formation_energy_eV_per_atom": -0.132, "structure_is_from": "our own calculations"}, {"formula": "Mn3N2", "space_group": "I4/mmm", "share_of_atoms": 0.5, "formation_energy_eV_per_atom": -0.585, "structure_is_from": "the Materials Project"}], "energy_above_that_mixture_meV_per_atom": 20}, "structure": {"cell": {"a": 3.988, "c": 7.952}, "sites": [["Mn", "1a", 0, 0, 0], ["Mn", "1b", 0, 0, 0.5], ["Mn", "1c", 0.5, 0.5, 0], ["Mn", "4i", 0, 0.5, 0.2456], ["Ge", "1d", 0.5, 0.5, 0.5], ["N", "2g", 0, 0, 0.2467]], "relaxed_in": "r²SCAN", "before_relaxation": {"source": "a calculated one, made by putting other elements into a structure from the Materials Project or the Crystallography Open Database and relaxing it with the learned potential PET-OMat", "space_group": "P4/mmm", "cell": {"a": 3.767, "c": 7.547}, "sites": [["Mn", "1a", 0, 0, 0], ["Mn", "1b", 0, 0, 0.5], ["Mn", "1c", 0.5, 0.5, 0], ["Mn", "4i", 0, 0.5, 0.2418], ["Ge", "1d", 0.5, 0.5, 0.5], ["N", "2g", 0, 0, 0.2486]]}}, "notes_on_the_results": {"notes": ["The formation energy is relative to antiferromagnetic δ-Mn (lower in r²SCAN than its usual form), diamond Ge and N₂ molecules."]}, "run_times": {"relaxation_and_ground_state": ["The learned potential PET-OMat, first guess at the structure, which DFT may not use (10 atoms): 7 s on 4 vCPUs (Intel Xeon).", "r²SCAN single point, 33 runs (spin-polarised): from 7 s (10 atoms, 100 k-points) to 51 s (10 atoms, 384 k-points, light settings) on 4 vCPUs, summing to 13 min.", "r²SCAN single point, 2 runs (20 atoms, 192 k-points, spin-polarised, light settings): 3 s each on one H100 GPU.", "r²SCAN single point, 3 runs (20 atoms, spin-polarised, light settings): from 10 s (192 k-points) to 25 s (200 k-points) on 16 vCPUs, summing to 59 s.", "r²SCAN relaxation, 4 runs (10 atoms, spin-polarised): from 25 s (294 k-points, 6 steps) to 56 s (384 k-points, 9 steps) on 4 vCPUs (Intel Xeon), summing to 2.9 min.", "r²SCAN relaxation (20 atoms, 150 k-points, spin-polarised, 6 steps): 5 s on one H100 GPU.", "r²SCAN single point with band energies (10 atoms, 810 k-points, bands at 178 k-points, spin-polarised): 31 s on 4 vCPUs (AMD EPYC 9R45).", "Together these used 82 vCPU-minutes and 11 s of an H100."]}}